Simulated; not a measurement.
{"formula": "Zr4Fe3Ru", "space_group": "P4/mmm", "property": "magnetic ordering temperature, exchange couplings and magnons", "method": {"name": "r²SCAN linear response, with a classical Monte Carlo", "program": "The DFT code and UppASD 6.0.2"}, "notes": ["The spins are turned slightly, with all the electrons free to relax, and the energy is mapped on E = −Σ J e·e over pairs of unit vectors, so a positive J favours parallel spins.", "The Curie–Weiss temperature is much rougher than an ordering temperature, and can have the wrong sign where couplings compete.", "A coupling's neighbours are the number of such pairs that an atom of its first site has, on average.", "An element's sites are numbered as they come in the structure.", "The remaining notes are on the crystal's structure and ground state.", "r²SCAN puts the magnetic metals Cr, Fe and Co too low in energy beside many of their compounds, so one that has been made can seem unstable, most of all where that element is among its competing phases.", "r²SCAN can give a metal moments that are too large, or that the real one lacks, and can choose the wrong order."], "caution": "Some of these results are doubtful; see the notes after them.", "structure": {"cell": {"a": 3.22, "c": 12.712}, "sites": [["Zr", "2g", 0, 0, 0.1236], ["Zr", "2g", 0, 0, 0.3705], ["Fe", "1c", 0.5, 0.5, 0], ["Fe", "2h", 0.5, 0.5, 0.2479], ["Ru", "1d", 0.5, 0.5, 0.5]], "relaxed_in": "r²SCAN", "starting_structure": "a calculated one from the Alexandria database"}, "values": {"neel_temperature_K": 529, "mean_field_temperature_K": 708, "curie_weiss_temperature_K": 381, "model_keeps_the_order": true, "magnon_bandwidth_meV": 383, "mean_spins_by_hirshfeld_partitioning_μB": {"Fe1": 1.43, "Fe2": 1.31}, "chief_couplings": [{"pair": "Fe1–Fe2", "distance_Å": 3.15, "neighbours": 2, "spins": "opposed", "J_meV": 10.2}, {"pair": "Fe1–Fe2", "distance_Å": 4.51, "neighbours": 8, "spins": "opposed", "J_meV": -3.3}, {"pair": "Fe1–Fe2", "distance_Å": 5.54, "neighbours": 8, "spins": "opposed", "J_meV": -4.9}, {"pair": "Fe1–Fe2", "distance_Å": 9.56, "neighbours": 2, "spins": "parallel", "J_meV": -2.4}, {"pair": "Fe1–Fe1", "distance_Å": 3.22, "neighbours": 4, "spins": "parallel", "J_meV": 26.7}, {"pair": "Fe1–Fe1", "distance_Å": 6.44, "neighbours": 4, "spins": "parallel", "J_meV": 10.2}, {"pair": "Fe2–Fe2", "distance_Å": 3.22, "neighbours": 4, "spins": "parallel", "J_meV": 24.9}, {"pair": "Fe2–Fe2", "distance_Å": 6.44, "neighbours": 4, "spins": "parallel", "J_meV": 10.7}]}, "ground_state": {"method": "r²SCAN", "program": "dft", "energy_above_hull_meV_per_atom": 88, "magnetic_order": "antiferromagnetic", "kind_of_order_is_decided_in_this_method": null}, "notes_on_the_results": {"notes": ["With all its spins parallel, the crystal lies 14 meV per spin above this order in r²SCAN, which is far less than in the model. So its spins don't follow the model, and none of these values can be relied on.", "In this calculation it is a metal. The moment on Zr2 (0.32 μB) counts as induced, and not as a spin. Induced moments are by Hirshfeld's partitioning. The spins of Fe1 and Fe2 are given the atoms' own moments, by Hirshfeld's partitioning, since the DFT code's figure for the moment that turns with each is much smaller, or of the other sign. The magnons depend on that choice, and are rough.", "All of one atom's couplings add up to: Fe1 +200, Fe2 +169 meV. In such a sum each counts as positive where it favours this order. The model fades them out between 12 and 24 Å, and each sum is of the faded ones, though the chief couplings are given whole. Couplings that aren't listed change these sums markedly. In the model, parallel spins lie 40 meV per spin above this order, with the structure held.", "In the model this order is stable against every small turn, so no spiral, canting or other order lies lower.", "The magnons are from linear spin-wave theory without anisotropy, and long waves travel at 44 km/s in the fastest direction. The long waves' speed in the slowest direction couldn't be settled. But the long waves depend too much on distant couplings for that to be given as a value. The higher magnons would be broadened by the electrons' spin flips.", "The response is on a k-mesh of 324 points, with a smearing of 0.1 eV.", "A metal's distant couplings converge slowly. In our test on 142 metals of up to 16 atoms, by the force theorem, a k-mesh 1.5 times as fine, with the couplings faded out by 36 Å, changed the mean-field temperature by a median 1%. It changed those stiffnesses and magnon speeds that we would give as values by a median 3%, and one in ten by over 14%, and it reversed the order's stability against small turns in 9 of the metals.", "The remaining notes are on the crystal's structure and ground state.", "Whether the kind of order is decided isn't given, since it didn't pass our checks."]}, "run_times": {"this_property": ["r²SCAN single point (16 atoms, 72 k-points, spin-polarised, light settings): 16 s on 4 vCPUs (AMD EPYC).", "r²SCAN single point with exchange couplings (16 atoms, 324 k-points, spin-polarised): 21 min on 16 vCPUs (Intel Xeon).", "UppASD, classical Heisenberg Monte Carlo temperature scan with the model's ground state and spin waves (6 spins and 3,934 couplings per cell, supercells of some thousands of spins): 9.3 min on 4 vCPUs (AMD EPYC).", "Together these used 6.3 vCPU-hours."]}}